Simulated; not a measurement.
{"formula": "Hf3SiN", "space_group": "Cmcm", "property": "plasma frequency and Fermi velocity", "method": {"name": "r²SCAN", "program": "The DFT code and BoltzTraP2 26.3.1", "known_error": "In our tests on 28 metals, its plasma frequencies missed the measured ones by 13% in the median and were mostly too high, most of all in the magnets Fe and FeSn, at 1.7 and 2.6 times the measured."}, "notes": ["BoltzTraP2 interpolated the bands from 238 irreducible k-points. The sums over the Fermi surface are at 300 K, without spin–orbit coupling. The plasma frequency is Drude's, unscreened. All electrons are taken to have one mean free path λ, which isn't calculated. Correlations that make electrons heavier are left out."], "structure": {"cell": {"a": 3.405, "b": 10.983, "c": 8.46}, "sites": [["Hf", "4c", 0, 0.0579, 0.25], ["Hf", "8f", 0, 0.3674, 0.054], ["Si", "4c", 0, 0.7453, 0.25], ["N", "4a", 0, 0, 0]], "relaxed_in": "r²SCAN", "starting_structure": "a calculated one, made by putting other elements into a structure from the Materials Project or the Crystallography Open Database and relaxing it with the learned potential PET-OMat"}, "values": {"plasma_frequency_eV": 3.5, "rms_fermi_velocity_1e5_m_per_s": 4.24, "resistivity_times_mean_free_path_1e-16_ohm_m2": 18.4, "lowest_plasma_frequency_eV": 2.45, "highest_plasma_frequency_eV": 4.59, "resistivity_times_mean_free_path_along_best_axis_1e-16_ohm_m2": 11.2, "resistivity_times_mean_free_path_along_worst_axis_1e-16_ohm_m2": 33.0}, "ground_state": {"method": "r²SCAN", "program": "dft", "energy_above_hull_meV_per_atom": 0, "magnetic_order": "none"}, "notes_on_the_results": {"notes": ["The plasma frequency is 4.59 eV along a, 3.11 along c and 2.45 along b, with a root mean square of 3.50.", "The resistivity times λ is 11.2 × 10⁻¹⁶ Ω m² along a, 23.1 along c and 33.0 along b, with a harmonic mean of 18.4."]}, "run_times": {"this_property": ["r²SCAN single point with band energies, 3 runs (10 atoms, 288 k-points): from 11 s (bands at 96 k-points) to 16 s (bands at 320 k-points) on 16 vCPUs (AMD EPYC), summing to 41 s.", "BoltzTraP2, band interpolation and Boltzmann transport, 2 runs (10 atoms, 7 bands): 4 s (96 irreducible k-points) and 4 s (238 irreducible k-points) on 4 vCPUs (AMD EPYC).", "Together these used 11 vCPU-minutes."]}}